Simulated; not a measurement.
{"formula": "As2Se3", "space_group": "P-31c", "property": "Bader charges", "method": {"name": "r²SCAN+rVV10, with Bader's analysis of the density", "program": "our DFT code", "known_error": "In our tests on over 100 crystals, our DFT code's and VASP's mean charges of an element differed by 0.01 e in the median, and by about 0.3 e at most, in perchlorates, where our DFT code's match a calculation with all the electrons."}, "notes": ["A Bader charge is not an oxidation state: in a salt it's usually smaller, and in an alloy it also counts how the atoms share the space.", "Our own script averages the atoms' charges, and gives any maximum of the density on a bond between two like atoms of a non-metal or metalloid to those atoms.", "Electrons between the atoms, as in an electride, count as an atom's unless the density has a maximum there."], "caution": "The crystal's structure or ground state is in some doubt; see the notes after the results.", "structure": {"cell": {"a": 6.544, "c": 13.084}, "sites": [["As", "2b", 0, 0, 0], ["As", "2c", "1/3", "2/3", 0.25], ["As", "4f", "1/3", "2/3", 0.4983], ["Se", "12i", 0.0201, 0.341, 0.1216]], "relaxed_in": "r²SCAN+rVV10", "starting_structure": "a calculated one from the Open Quantum Materials Database"}, "values": {"mean_charges_e": {"As": 0.62, "Se": -0.41}, "mean_basin_volumes_Å3": {"As": 17.4, "Se": 28.8}}, "ground_state": {"method": "r²SCAN+rVV10", "program": "our DFT code", "energy_above_hull_meV_per_atom": 120, "magnetic_order": "none"}, "notes_on_the_results": {"notes": ["The remaining notes are on the crystal's structure and ground state.", "The crystal lies 120 meV per atom above another structure of this formula, a measured one (COD 9011471) in space group P2_1/c, whose strongest bonds, judged by their lengths, form layers."]}, "run_times": {"this_property": ["Our DFT code, r²SCAN+rVV10 single point with Bader charges (20 atoms, 256 k-points): 35 s on 16 vCPUs (AMD EPYC)."]}}